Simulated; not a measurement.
{"step": "AlH2(Cp)* → AlH2* + (Cp)*", "abbreviations": {"Cp": "cyclopentadienyl, C5H5"}, "face": "CoAl(110)", "about": "Part of a network of reactions for the thermal atomic layer deposition of CoAl on itself. The slab was cut from the crystal at rev-vdW-DF2's lattice (a = 2.839 Å), and is 6.2 Å thick, with its lowest 50% of atoms held and Al and Co outermost. It's the face that NiAl and RhAl have lowest in rev-vdW-DF2, and its surface energy is 5% above that of CoAl's own lowest, (210), at the middle of the film's range of chemical potentials. In rev-vdW-DF2's tests of this slab with Cl, CO and an adatom, a finer k-mesh than the energies' moved an energy of adsorption by up to 0.02 eV (0.8%), a wider cell (where the site was the same) by 0.006 eV (0.3%), and more held layers by 0.04 eV (1.9%), where the percentages are of those energies' mean size. The clean slab has no moment in rev-vdW-DF2, but r²SCAN+rVV10 has a magnetic state that is 41 meV an atom lower, which isn't used.", "method": "Plane-wave PAW DFT in our DFT code. rev-vdW-DF2 made the structures and vibrations, from starts that learned potentials proposed, and r²SCAN+rVV10, optB88-vdW and RPBE are single points on those structures. optB88-vdW is close kin to rev-vdW-DF2, so their agreement shows little, and RPBE has no dispersion, so it binds large fragments too weakly. A star marks what is adsorbed. Each fragment is alone in its cell on a clean face, where a film that grows is crowded and rough. Energies are electronic, with no zero-point energy unless they say so. The slab is Al32Co32, with its lowest 32 atoms held, in a cell of 0.91 nm² by 22.5 Å, with a dipole correction. Its k-mesh is 2×2 shifted for structures and 3×3 shifted for energies, which are extrapolated from a Gaussian smearing of 0.2 eV. Each energy had a search for lower electronic states. rev-vdW-DF2's also tested for a magnet, and the other methods have spin only where it found one. Wavenumbers are with the slab held still, so by the reduced mass the stretch of a bond to one of its atoms is too low, by up to about half where that atom is much the lighter. Reactants and products are each at their lowest found, and apart, from runs that aren't among those timed here. Free molecules and solids were relaxed in rev-vdW-DF2 too, in cells and meshes of their own, and each method has one cutoff for them and the slab. Atoms count as bonded within 1.22 times the sum of their covalent radii plus 0.1 Å, and hollows of different stacking aren't told apart.", "search": "The learned potential PET-MAD began 32 scans, and refined the lowest, which it also tried at 24 other places. Another learned potential climbed from 32 copies of the lowest tops. DFT tried 3 of the lowest paths, and a lower one may exist. Moves between sites and conformers are taken to be faster than the step. One calculator jumped between all these structures, which is the likely cause of any warning on its trajectory's energy.", "known_errors": ["Against 15 barriers of small molecules on Ru, Rh, Ir and NiAl, derived from measurements (three are those of functionals that match molecular beams, one of them RPBE), the mean absolute error was 0.41 eV (46% of the mean size) in rev-vdW-DF2, 0.50 (55%) in r²SCAN+rVV10, 0.35 (39%) in optB88-vdW and 0.16 (18%) in RPBE. On average rev-vdW-DF2 put the 7 from the gas 0.56 eV (77%) too low, the 5 splittings on the surface 0.29 eV (31%) too low and the 3 recombinations 0.28 eV (22%) too high. In rev-vdW-DF2, 29 differences between them of over 0.2 eV (0.87 on average) were 58% off, and 86% had the right sign. So rev-vdW-DF2 missed our pass mark (0.2 eV and 25%, with differences under 50% off and 85% right in sign). RPBE met it. Trends between faces are barely tested. No measured case had a halogen, a precursor or a large ligand, or was on Mo or a silicide.", "In all 26 whole reactions that were checked against tabulated enthalpies (of metal halides, carbonyls and RuO₄), all four methods put the way from the gaseous precursor to the film too far uphill, by a mean 1.6 to 1.9 eV a molecule (47% to 57% of the mean size). Their spread doesn't show this error, and how it's shared among the steps is unknown.", "A random 162 steps were searched again on PET-MAD alone, about three times as hard and from another seed. In rev-vdW-DF2 its top was over 0.1 eV lower (about 14% of a typical barrier) in 24, and that much higher in 11. Only 10 of the lower ones were converged saddles that lead to the products, and those were at most 0.5 eV lower.", "As a test of the program alone, VASP made r²SCAN+rVV10 single points on the same structures for 1099 steps of smaller fragments without spin. Its barriers differed from our DFT code's by a mean 0.004 eV (0.6% of their mean size), and by at most 0.03."], "outcome": "The top is a saddle that was converged on DFT's forces, with a negative curvature along its mode. DFT relaxations from its two sides gave the structures before and after it. Those could stop at 0.05 eV/Å, so either may be a shelf and no true minimum.", "top_above_the_reactants_eV": {"r²SCAN+rVV10": 0.74, "optB88-vdW": 0.62, "RPBE": 0.48}, "top_above_the_free_molecule_eV": {"rev-vdW-DF2": -3.25, "r²SCAN+rVV10": -3.8, "optB88-vdW": -2.96, "RPBE": -1.82, "range": "1.98 eV, 67% of their mean size (0.84 eV without RPBE)", "signs": "agree"}, "reaction_energy_eV": {"rev-vdW-DF2": 0.27, "r²SCAN+rVV10": 0.36, "optB88-vdW": 0.24, "RPBE": 0.17, "range": "0.19 eV, 73% of their mean size (0.12 eV without RPBE)", "signs": "agree"}, "rates": {"about": "By transition-state theory, at kT/h over the highest in free energy of the top and the two sides, with no tunnelling, diffusion or count of equivalent paths. Where two fragments meet, a constant is per site, and is to be multiplied by both coverages. The adsorbate's atoms vibrate harmonically on a rigid slab, with imaginary modes and those under 50 cm⁻¹ raised to that, which understates the entropy of what is loosely bound.", "°C": [200, 300, 400], "forward": {"rev-vdW-DF2_zero_point_change_to_the_top_eV": -0.03, "rev-vdW-DF2_prefactor_over_the_top_at_300_°C_per_s": "1.6e+13", "log10_rate_constant_per_s": {"rev-vdW-DF2": [6.6, 7.8, 8.7], "r²SCAN+rVV10": [5.5, 6.9, 7.9], "optB88-vdW": [6.9, 8.0, 8.9], "RPBE": [8.4, 9.3, 9.9], "range": [2.9, 2.4, 2.0], "range_without_RPBE": [1.4, 1.1, 1.0]}}, "backward": {"rev-vdW-DF2_zero_point_change_to_the_top_eV": 0.0, "rev-vdW-DF2_prefactor_over_the_top_at_300_°C_per_s": "3.3e+12", "log10_rate_constant_per_s": {"rev-vdW-DF2": [8.6, 9.3, 9.8], "r²SCAN+rVV10": [8.5, 9.2, 9.7], "optB88-vdW": [8.6, 9.3, 9.8], "RPBE": [9.3, 9.9, 10.3], "range": [0.8, 0.7, 0.6], "range_without_RPBE": [0.1, 0.1, 0.1]}}, "from_the_gas": {"about": "Of an ideal gas that is trapped at every collision, and then either leaves or takes this step, on 15 sites a nm².", "collisions_per_site_and_s_at_10_Pa": [8300.0, 7600.0, 7000.0], "log10_chance_per_collision": {"rev-vdW-DF2": [0.0, 0.0, 0.0], "r²SCAN+rVV10": [0.0, 0.0, 0.0], "optB88-vdW": [0.0, 0.0, 0.0], "RPBE": [0.0, 0.0, 0.0], "range": [0.0, 0.0, 0.0], "range_without_RPBE": [0.0, 0.0, 0.0]}}}, "in_rev-vdW-DF2": {"apart": {"AlH2(Cp)*": "Al to 2 Al and 2 Co; C to 1 Al and 1 Co (×2); C to 1 Co (×2); C to 1 Al; H to 1 Co", "AlH2*": "Al to 2 Al and 2 Co; H to 1 Co", "(Cp)*": "C to 1 Al; C to 1 Co (×2); C to 1 Al and 1 Co (×2)"}, "along_the_path": {"before": {"eV_against_the_top_on_the_structures_mesh": -0.66, "parting_Al1–C6_Å": 2.19, "bonded": "Al to 2 Al and 2 Co; C to 1 Al and 1 Co (×2); C to 1 Co (×2); C to 1 Al; H to 1 Co"}, "top": {"eV_against_the_top_on_the_structures_mesh": 0.0, "parting_Al1–C6_Å": 3.08, "bonded": "Al to 2 Al and 2 Co; C to 1 Al and 1 Co (×2); C to 1 Co (×2); C to 1 Al; H to 1 Co"}, "after": {"eV_against_the_top_on_the_structures_mesh": -0.41, "parting_Al1–C6_Å": 3.55, "bonded": "Al to 2 Al and 2 Co; C to 1 Al; C to 1 Co (×3); C to 1 Al and 1 Co; H to 1 Co"}}, "at_the_top": {"bonds_to_the_slab_Å": {"Al1–Co(s)": [2.3, 2.4], "Al1–Al(s)": [2.69, 2.8], "C2–Al(s)": [2.29], "C2–Co(s)": [2.32], "C4–Co(s)": [2.03], "C6–Al(s)": [2.34], "C8–Co(s)": [2.08], "C10–Co(s)": [2.1], "C10–Al(s)": [2.53], "H13–Co(s)": [1.54]}, "own_bonds_Å": {"C2–C4": 1.43, "C4–C6": 1.44, "C6–C8": 1.48, "C2–C10": 1.49, "C8–C10": 1.45, "Al1–H12": 1.6, "Al1–H13": 2.0}, "bader_charge_e": -0.33, "bader_charges_e": {"Al1": 1.69, "C2": -0.34, "C4": -0.12, "C6": -0.33, "C8": -0.16, "C10": -0.21}, "work_function_eV": {"clean": 5.0, "with_it": 4.24}, "d_band_centre_of_the_bonded_atoms_when_clean_eV": -0.72, "moment_of_the_cell_μB": 1.81, "largest_move_of_a_slab_atom_Å": 0.28, "wavenumbers_cm-1": "104i 116 139 168 175 214 248 323 335 342 451 482 548 562 622 691 733 749 767 809 860 868 931 935 981 1039 1049 1210 1255 1262 1334 1347 1752 1840 3020 3049 3060 3067 3108", "structure_Å": "Al1 0.00 0.00 1.72; C2 -4.72 2.56 1.90; H3 -5.73 2.82 2.24; C4 -4.18 1.25 2.10; H5 -4.70 0.42 2.58; C6 -2.74 1.37 2.01; H7 -2.13 0.64 2.55; C8 -2.38 2.80 1.92; H9 -1.49 3.18 2.44; C10 -3.61 3.55 1.86; H11 -3.73 4.53 2.34; H12 -0.05 -0.04 3.32; H13 -1.44 -1.34 1.37; Al(s) 1.53 -1.22 -0.13; Al(s) -1.78 1.16 -0.11; Co(s) -0.99 -1.21 -0.09; Co(s) 0.64 1.13 -0.18; Al(s) -5.17 3.52 -0.13; Co(s) -4.28 1.19 0.08; Co(s) -2.66 3.49 -0.02"}}, "notes": ["No barrier was sought between the gas and its adsorbed state."], "doubts": ["Some of these results are doubtful; see the notes after them."], "notes_on_the_results": {"doubts": ["AlH2(Cp)* has a ring that lies on the slab, and holds its Al by only one carbon, so it's well on the way to splitting.", "The top has a moment, but r²SCAN+rVV10 would make the whole slab a magnet. So that method ran without spin, and its energy includes rev-vdW-DF2's change with spin, of -0.04 eV.", "The top had the program's warning on its electronic state: unconfirmed state."]}, "run_times": ["a search for a fragment's poses with the learned potential PET-MAD (77 atoms): 805 s on 16 vCPUs (AMD EPYC).", "a search for a step's saddles with the learned potential PET-MAD (77 atoms): 696 s on 16 vCPUs (AMD EPYC).", "rev-vdW-DF2 search for a saddle and its ends in our DFT code, with the learned potential PET-MAD choosing the steps, 2 runs (77 atoms): 334 to 717 s each on 16 vCPUs (AMD EPYC).", "rev-vdW-DF2 relaxation of a slab in our DFT code (64 atoms): 17 s on 16 vCPUs (AMD EPYC).", "rev-vdW-DF2 single point on a slab in our DFT code, with a search for lower electronic states, 4 runs (64 to 77 atoms): 11 to 544 s each on 16 vCPUs (AMD EPYC).", "r²SCAN+rVV10 single point on a slab in our DFT code, with a search for lower electronic states, 2 runs (64 to 77 atoms): 62 to 115 s each on 16 vCPUs (AMD EPYC).", "optB88-vdW single point on a slab in our DFT code, with a search for lower electronic states, 2 runs (64 to 77 atoms): 23 to 888 s each on 16 vCPUs (AMD EPYC).", "RPBE single point on a slab in our DFT code, with a search for lower electronic states, 2 runs (64 to 77 atoms): 15 to 1,028 s each on 16 vCPUs (AMD EPYC).", "searches for saddles and their ends with a learned potential, and not DFT (77 atoms): 17 s on one shared H100.", "rev-vdW-DF2 force constants of an adsorbate by finite differences in our DFT code, 3 runs (77 atoms): 275 to 412 s each on 16 vCPUs (AMD EPYC)."]}